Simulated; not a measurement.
{"formula": "Ti4CN3", "space_group": "Pm-3m", "property": "Raman spectrum", "method": {"name": "harmonic modes at Γ, from force constants by perturbation theory in r²SCAN", "program": "The DFT code, with our own scripts for the modes and their symmetries", "known_error": "In our tests on 8 metals, half of 23 measured Raman lines were met within 2.1%, but three were 13 to 15% off."}, "notes": ["The k-points can move a metal's low modes far: in our tests a denser mesh raised one by half in one metal, and made a large imaginary one real in another."], "structure": {"cell": {"a": 4.254}, "sites": [["Ti", "1a", 0, 0, 0], ["Ti", "3c", 0, 0.5, 0.5], ["C", "1b", 0.5, 0.5, 0.5], ["N", "3d", 0.5, 0, 0]], "relaxed_in": "r²SCAN", "starting_structure": "an ordered model of a disordered alloy, made by putting other elements into a structure from the Materials Project or the Crystallography Open Database and relaxing it with the learned potential PET-OMat"}, "values": {"lines_allowed_by_symmetry": 0, "strongest_line_cm-1": null, "strongest_line_percent_of_area": null, "strongest_line_efficiency_1e-9_per_cm_per_sr": 0, "total_efficiency_1e-9_per_cm_per_sr": 0, "lines": [], "optical_modes_by_where_symmetry_allows_them": {"infrared": "5T1u", "neither Raman nor infrared": "2T2u"}}, "ground_state": {"method": "r²SCAN", "program": "dft", "energy_above_hull_meV_per_atom": 5, "magnetic_order": "none"}, "notes_on_the_results": {"notes": ["There is no first-order Raman line. Weaker scattering by pairs of phonons isn't calculated.", "A separate calculation of its harmonic spectrum, by frozen waves, found no imaginary mode at its own wavevectors."]}, "run_times": {"this_property": ["r²SCAN DFPT Γ-point phonons with their ground state (8 atoms, 1,024 k-points): 1.7 min on 16 vCPUs (AMD EPYC)."]}}